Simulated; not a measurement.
{"fragment": "SiF", "formula": "SiF", "face": "NiSi(111)", "about": "Part of a network of reactions for the thermal atomic layer deposition of NiSi on itself. The slab was cut from the crystal at rev-vdW-DF2's lattice (a = 5.156, b = 3.364, c = 5.600 Å), and is 8.2 Å thick, with its lowest 57% of atoms held and Ni and Si outermost. In rev-vdW-DF2 it had the lowest surface energy, by only 1 to 3%, of 39 endings of 9 low-index faces that aren't polar, each in its smallest cell, at chemical potentials midway between those of the film's equilibria with its two neighbouring solids. In rev-vdW-DF2's tests of this slab with Cl, CO and an adatom, a finer k-mesh than the energies' moved an energy of adsorption by up to 0.01 eV (0.8%), a wider cell (where the site was the same) by 0.009 eV (0.7%), and more held layers by 0.03 eV (2.3%), where the percentages are of those energies' mean size.", "method": "Plane-wave PAW DFT. rev-vdW-DF2 made the structures and vibrations, from starts that learned potentials proposed, and r²SCAN+rVV10, optB88-vdW and RPBE are single points on those structures. optB88-vdW is close kin to rev-vdW-DF2, so their agreement shows little, and RPBE has no dispersion, so it binds large fragments too weakly. A star marks what is adsorbed. Each fragment is alone in its cell on a clean face, where a film that grows is crowded and rough. Energies are electronic, with no zero-point energy unless they say so. The slab is Ni42Si48, with its lowest 51 atoms held, in a cell of 1.16 nm² by 25 Å, with a dipole correction. Its k-mesh is 2×2 shifted for structures and 3×3 shifted for energies, which are extrapolated from a Gaussian smearing of 0.2 eV. Each energy had a search for lower electronic states. rev-vdW-DF2's also tested for a magnet, and the other methods have spin only where it found one. Free molecules and solids were relaxed in rev-vdW-DF2 too, in cells and meshes of their own, and each method has one cutoff for them and the slab. Atoms count as bonded within 1.22 times the sum of their covalent radii plus 0.1 Å, and hollows of different stacking aren't told apart. Wavenumbers are with the slab held still, so by the reduced mass the stretch of a bond to one of its atoms is too low, by up to about half where that atom is much the lighter.", "search": "The learned potential PET-MAD relaxed 40 starts, which were made by docking it at random sites. It then tried 16 changes to the lowest. Another learned potential relaxed 48 more starts. DFT relaxed 3 of the proposed structures.", "known_errors": ["Against 9 binding energies of H, O and small molecules on Ru, Rh and Ir, derived from measurements, the mean absolute error was 0.33 eV (29% of the mean size) in rev-vdW-DF2, 0.49 (43%) in r²SCAN+rVV10, 0.33 (29%) in optB88-vdW and 0.29 (25%) in RPBE. In rev-vdW-DF2, all of them were too strong. RPBE's error is mostly that of NH₃ and two alkanes, which it binds too weakly or not at all. In rev-vdW-DF2, 7 differences between them of over 0.2 eV (0.61 on average) were 25% off, and 100% had the right sign. So rev-vdW-DF2 missed our pass mark (0.2 eV and 25%, with differences under 50% off and 85% right in sign). Trends between faces are barely tested. No measured case had a halogen, a precursor or a large ligand, or was on Mo or a compound.", "A random 75 early fragments were searched again, about three times as hard and from another seed. In rev-vdW-DF2 that found a state over 0.1 eV lower (3% of a mean formation energy) in 6 of them, by at most 0.8 eV. The larger ones among them had had about 50 to 65 starts on PET-MAD, where later ones have 112."], "first_starts_that_became_something_else_on_PET-MAD": {"F* + Si*": 10}, "formation_energy_eV": {"reaction": "HF(g) + SiH4(g) → SiF* + 2.5 H2(g)", "rev-vdW-DF2": -2.05, "r²SCAN+rVV10": -2.28, "optB88-vdW": -1.97, "RPBE": -1.66, "range": "0.62 eV, 31% of their mean size (0.31 eV without RPBE)", "signs": "agree"}, "in_rev-vdW-DF2": {"bonded": "Si to 2 Ni and 3 Si", "bonds_to_the_slab_Å": {"Si2–Si(s)": [2.37, 2.4, 2.43], "Si2–Ni(s)": [2.52, 2.61]}, "own_bonds_Å": {"F1–Si2": 1.62}, "bader_charge_e": -0.03, "bader_charges_e": {"F1": -0.86, "Si2": 0.83}, "work_function_eV": {"clean": 4.92, "with_it": 5.15}, "d_band_centre_of_the_bonded_atoms_when_clean_eV": -2.1, "largest_move_of_a_slab_atom_Å": 0.26, "wavenumbers_cm-1": "108 136 187 256 312 799", "poses_and_their_eV_above_it_on_the_structures_mesh": [["Si to 2 Ni and 3 Si", 0.0], ["Si to 1 Ni and 3 Si", 0.2], ["Si to 1 Ni and 3 Si", 0.38]], "structure_Å": "F1 0.00 0.00 2.15; Si2 0.08 -0.65 0.66; Ni(s) 1.35 0.22 -1.33; Si(s) -0.70 1.18 -0.73; Si(s) -0.99 -2.59 -0.19; Ni(s) -2.37 -0.56 -0.24; Si(s) 2.23 -1.52 0.08"}, "run_times": ["a search for a fragment's poses with the learned potential PET-MAD (92 atoms): 221 s on 16 vCPUs (AMD EPYC).", "relaxations with a learned potential, and not DFT (92 atoms): 5 s on one shared H100.", "rev-vdW-DF2 relaxation of a slab, 4 runs (90 to 92 atoms): 40 to 80 s each on 16 vCPUs (AMD EPYC, Intel Xeon).", "rev-vdW-DF2 single point on a slab, with a search for lower electronic states, 3 runs (90 to 92 atoms): 27 to 351 s each on 16 vCPUs (AMD EPYC).", "r²SCAN+rVV10 single point on a slab, with a search for lower electronic states, 2 runs (90 to 92 atoms): 126 to 199 s each on 16 vCPUs (AMD EPYC).", "optB88-vdW single point on a slab, with a search for lower electronic states, 2 runs (90 to 92 atoms): 44 to 69 s each on 16 vCPUs (AMD EPYC).", "RPBE single point on a slab, with a search for lower electronic states, 2 runs (90 to 92 atoms): 29 to 58 s each on 16 vCPUs (AMD EPYC).", "rev-vdW-DF2 force constants of an adsorbate by finite differences in the DFT code (92 atoms): 200 s on 16 vCPUs (AMD EPYC)."]}